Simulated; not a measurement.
{"formula": "MnPaGe2O8", "space_group": "I-4m2", "property": "optical response and colour of a metal", "method": {"name": "r²SCAN+U (U = 1.7 eV on Mn)", "program": "dft", "known_error": "In our tests on 21 metals, its reflectance near 633 nm missed the measured one by 4 percentage points in the median, but by 19 to 28 in copper, TiN and AuAl₂, and in an earlier test by 38 in VN."}, "notes": ["The spectrum is that of independent particles, without local fields or spin–orbit coupling. The free electrons' damping isn't calculated, but taken as 0.1 eV. The transitions between bands are smeared by 0.1 eV, and their lifetimes, which would smooth peaks and dips, are left out.", "A reflectance is a flat surface's at normal incidence, and the colour is that of its mirror reflection in daylight. They and ε are means over polarisations. The film is free-standing and has that mean ε, and the sunlight is AM1.5G. The sphere is far smaller than the wavelength, and a value for a range is a mean over photon energy. The dip is the lowest clear local minimum from 390 to 750 nm, and its place is only rough.", "These are the figures of the magnetic order that is given, and can change much with that order. The plasma energy and colour can be far off if the moments are false. Correlation, which makes the electrons of a narrow f band heavier, is left out, so the real plasma energies are probably lower. r²SCAN+U misplaces the f levels of Pa, so the transitions from or to them are unreliable.", "The remaining notes are on the crystal's structure and ground state.", "Few compounds of Pa have been made, so a missing competing phase is likelier than usual.", "r²SCAN+U can choose the wrong magnetic order, or give one to a crystal that really has none."], "caution": "Some of these results are doubtful; see the notes after them.", "structure": {"cell": {"a": 6.697, "c": 6.538}, "sites": [["Mn", "2a", 0, 0, 0], ["Pa", "2c", 0, 0.5, 0.25], ["Ge", "2b", 0, 0, 0.5], ["Ge", "2d", 0, 0.5, 0.75], ["O", "8i", 0.1895, 0, 0.6791], ["O", "8i", 0.3043, 0, 0.0658]], "relaxed_in": "r²SCAN+U (U = 1.7 eV on Mn)", "starting_structure": "a calculated one from the Alexandria database"}, "values": {"unscreened_plasma_energy_of_free_electrons_eV": null, "polarisation_of_plasmon_and_onset": "none, as they are those of the mean ε", "lowest_plasmon_eV": null, "interband_onset_eV": null, "reflectance_percent": {"450 nm": 12, "550 nm": 10, "633 nm": 9, "650 nm": 9}, "permittivity_at_633_nm": {"ε1": 3.1, "ε2": 0.91}, "dip_in_reflectance": {"wavelength_nm": 680, "reflectance_percent": 9}, "interband_ε2": {"0.5 eV": 2.1, "0.75 eV": 3.9, "1 eV": 5.2, "1.25 eV": 4.6, "1.5 eV": 2.7, "2 eV": 0.85, "3 eV": 0.24, "5 eV": 4.9}, "colour_CIELAB": {"L*": 38, "a*": 0, "b*": -5, "C*": 5}, "sunlight_absorbed_by_an_opaque_piece_percent": 84, "daylight_through_a_10_nm_film_percent": 91, "width_of_hyperbolic_range_eV": 0.0, "absorption_of_a_small_sphere_in_water_um2_per_um3": {"400 to 700 nm": 2.9, "700 to 1350 nm": 8.3}, "mean_interband_ε2_from_800_to_2500_nm": 4.0}, "ground_state": {"method": "r²SCAN+U", "program": "dft", "energy_above_hull_meV_per_atom": 160, "magnetic_order": "ferromagnetic", "kind_of_order_is_decided_in_this_method": false}, "notes_on_the_results": {"notes": ["In this method it is a semimetal, whose few free carriers depend on how the Fermi level is smeared. Their plasma energy comes out about 0.4 eV (0.5 across c and 0.2 along c), which is too rough to count as a value, and the plasmon gets none either.", "Up to 8 eV, the mean ε₂ of the transitions between bands has local peaks of 5.2 at 1.0 eV and 4.9 at 5.0 eV. It is already over 1 at 0.3 eV, the lowest energy that is looked at, so no onset is given. But it falls under 1 higher up. Counting only energies below 5 eV, it stays there longest from 1.90 eV, and that stretch ends at 3.82 eV.", "At 633 nm, depending on the polarisation, it reflects 8% across c and 11% along c, a contrast of 3 points.", "Between 0.5 and 5 eV, a small sphere of it in water absorbs with its most prominent peak at 1.46 eV, where its cross-section for each volume is 11 μm² per μm³ and ε is 1.7 + 3.8i for the polarisation that absorbs most. By 5 eV that cross-section has risen further, to 31. The sphere's plasmon needs ε₁ near −3.5 and a small ε₂.", "The remaining notes are on the crystal's structure and ground state.", "The Mn ions lie on a symmetry axis and, by a rough count from the net moment, may have their d level partly filled, and no run started from a Jahn–Teller distortion that alternates from ion to ion. So r²SCAN+U could have missed a gap that needs such a distortion, or an order of the orbitals or charges.", "The crystal comes out as a metal with its U, which suits insulators: a U favours moments, and an order of charges or orbitals that would open a gap can be missed.", "Spin–orbit coupling takes the ground state's density of states at the Fermi level from 0.05 to 0.00 per eV per atom."]}, "run_times": {"this_property": ["r²SCAN+U single point with independent-particle optics (12 atoms, 1,024 k-points, 65 empty bands, k·p interpolation between the k-points, spin-polarised): 24 min on 16 vCPUs (Intel Xeon)."]}}